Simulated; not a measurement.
{"formula": "CoPaTe2", "space_group": "P1", "property": "effective masses", "method": {"name": "r²SCAN+rVV10 without spin–orbit coupling or phonons, as the bare bands' conductivity masses, averaged over each edge's carriers at 300 K", "program": "The DFT code and BoltzTraP2 26.3.1", "known_error": "We have no test on f bands, whose masses depend strongly on the functional."}, "notes": ["A carrier's mass is the harmonic mean over directions.", "The distance to the next band is the least at one k-point, among the states within 0.1 eV of the edge.", "In reality an actinide's 5f bands are much changed by spin–orbit coupling and by correlation, which are left out, so the figures for any edge that is made of them are only a rough guide.", "Coordinates of k are in the reciprocal axes of the conventional cell.", "The remaining notes are on the crystal's structure and ground state.", "Few compounds of Pa have been made, so a missing competing phase is likelier than usual.", "The ground state's two gaps alone don't show whether spin–orbit coupling has inverted the bands.", "Without spin–orbit coupling, a narrow gap in r²SCAN+rVV10 of a compound of Sb, Te, Hg or Tl can be too wide as well as too narrow.", "With spin–orbit coupling a gap in r²SCAN+rVV10 is usually too narrow, unless the bands are inverted, so it needn't be nearer the real one than the gap without.", "r²SCAN puts the magnetic metals Cr, Fe and Co too low in energy beside many of their compounds, so this crystal's energy above the hull may be too high."], "caution": "Some of these results are doubtful; see the notes after them.", "structure": {"cell": {"a": 4.043, "b": 4.133, "c": 6.566, "alpha": 73.64, "beta": 83.33, "gamma": 87.28}, "sites": [["Co", "1a", 0, 0, 0], ["Pa", "1a", 0.667, 0.3018, 0.1308], ["Te", "1a", 0.1388, 0.6406, 0.3649], ["Te", "1a", 0.5563, 0.9589, 0.7602]], "relaxed_in": "r²SCAN+rVV10", "starting_structure": "a calculated one from the Alexandria database"}, "values": {"electron_mass_mₑ": 1.2, "electron_masses_by_direction_mₑ": {"at 18° from [1−10]": 0.58, "at 6° from [110]": 1.9, "at 17° from the normal to the ab plane": 3.5}, "electron_mass_within_layers_mₑ": 0.93, "electron_density_of_states_mass_mₑ": 2.3, "effective_density_of_conduction_states_at_300_K_per_cm3": 9e+19, "conduction_bottom_at": "near k = (−0.2, 0.49, 0.12)", "distance_to_the_next_conduction_band_eV": 0.35, "hole_mass_mₑ": 0.86, "hole_masses_by_direction_mₑ": {"at 3° from [01−1]": 0.39, "at 4° from the normal to the bc plane": 1.3, "at 23° from [011]": 5.0}, "hole_mass_within_layers_mₑ": 1.5, "hole_density_of_states_mass_mₑ": 2.8, "effective_density_of_valence_states_at_300_K_per_cm3": 1.2e+20, "valence_top_at": "near k = (0.07, 0.1, 0.09)", "distance_to_the_next_valence_band_eV": 0.21}, "ground_state": {"method": "r²SCAN+rVV10", "program": "dft", "energy_above_hull_meV_per_atom": 101, "magnetic_order": "none"}, "notes_on_the_results": {"notes": ["HSE06 puts the valence top near k = (0.13, 0.08, 0.08), so the holes' masses may differ from these."]}, "run_times": {"this_property": ["r²SCAN+rVV10 single point with band energies, 5 runs (4 atoms, 224 k-points): from 12 s (bands at 255 k-points) to 23 s (bands at 266 k-points) on 16 vCPUs (Intel Xeon), summing to 83 s.", "r²SCAN+rVV10 single point with band energies (4 atoms, 224 k-points, bands at 2 k-points): 25 s on 4 vCPUs (Intel Xeon).", "BoltzTraP2, band interpolation and Boltzmann transport (4 atoms, 4 bands, 764 irreducible k-points): 22 s on 4 vCPUs (AMD EPYC).", "Together these used 25 vCPU-minutes."]}}